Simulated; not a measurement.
{"formula": "Na2CaF4", "space_group": "I4_1/amd", "property": "effective masses", "method": {"name": "r²SCAN without spin–orbit coupling or phonons, as the bare bands' conductivity masses, averaged over each edge's carriers at 300 K", "program": "The DFT code and BoltzTraP2 26.3.1", "known_error": "We have no test on bands as narrow as its holes', whose masses depend strongly on the functional, and whose real carriers often hop as small polarons, while in our tests the electrons' masses of 12 semiconductors were 8% off HSE06's."}, "notes": ["A carrier's mass is the harmonic mean over directions.", "The distance to the next band is the least at one k-point, among the states within 0.1 eV of the edge.", "The remaining notes are on the crystal's structure and ground state.", "The gap of a halide in r²SCAN is typically 25 to 35% too narrow, by our tests."], "values": {"electron_mass_mₑ": 0.58, "electron_masses_by_direction_mₑ": {"in the ab plane": 0.59, "along c": 0.56}, "electron_density_of_states_mass_mₑ": 0.57, "effective_density_of_conduction_states_at_300_K_per_cm3": 1.1e+19, "conduction_bottom_at": "Γ", "distance_to_the_next_conduction_band_eV": 2.3, "hole_mass_mₑ": 4.6, "hole_masses_by_direction_mₑ": {"in the ab plane": 3.6, "along c": 11}, "hole_density_of_states_mass_mₑ": 10, "effective_density_of_valence_states_at_300_K_per_cm3": 8.2e+20, "valence_top_at": "Γ", "distance_to_the_next_valence_band_eV": 0.0}, "structure": {"origin_choice": 2, "cell": {"a": 7.134, "c": 7.055}, "sites": [["Na", "8c", 0, 0, 0], ["Ca", "4b", 0, 0.25, 0.375], ["F", "16h", 0, 0.0615, 0.6857]], "relaxed_in": "r²SCAN", "starting_structure": "a calculated one from the Alexandria database"}, "ground_state": {"method": "r²SCAN", "program": "dft", "energy_above_hull_meV_per_atom": 49, "magnetic_order": "none"}, "notes_on_the_results": {"notes": ["Two bands meet at the valence top, to within 5 meV."]}, "run_times": {"this_property": ["r²SCAN single point with band energies (14 atoms, 4×4×4 k-mesh, bands at 36 k-points): 12 s on 4 vCPUs (Intel Xeon).", "r²SCAN single point with band energies, 4 runs (14 atoms, 4×4×4 k-mesh): from 7 s (bands at 320 k-points) to 13 s (bands at 178 k-points) on 16 vCPUs, summing to 41 s.", "BoltzTraP2, band interpolation and Boltzmann transport (14 atoms, 10 bands, 399 irreducible k-points): 6 s on 4 vCPUs (AMD EPYC).", "Together these used 12 vCPU-minutes."]}}